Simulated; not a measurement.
{"fragment": "AlH3(N(CH3)3)", "formula": "AlC3H12N", "covered_by": "Al*, 16 in the cell, or 14.9 a nm²", "face": "RuAl(100)", "about": "Part of a network of reactions for the thermal atomic layer deposition of RuAl on itself. The slab was cut from the crystal at rev-vdW-DF2's lattice (a = 2.993 Å), and is 8.8 Å thick, with its lowest 57% of atoms held and Al outermost. In rev-vdW-DF2 it had the lowest surface energy of 8 endings of 5 low-index faces that aren't polar, each in its smallest cell, at chemical potentials midway between those of the film's equilibria with its two neighbouring solids. In rev-vdW-DF2's tests of this slab with Cl, CO and an adatom, a finer k-mesh than the energies' moved an energy of adsorption by up to 0.02 eV (0.9%), a wider cell (where the site was the same) by 0.02 eV (0.9%), and more held layers by 0.02 eV (1.2%), where the percentages are of those energies' mean size.", "method": "Plane-wave PAW DFT in our DFT code. rev-vdW-DF2 made the structures and vibrations, from starts that learned potentials proposed, and r²SCAN+rVV10, optB88-vdW and RPBE are single points on those structures. optB88-vdW is close kin to rev-vdW-DF2, so their agreement shows little. RPBE has no dispersion, so it binds large fragments too weakly, to the slab and to each other. A star marks what is adsorbed. Energies are electronic, with no zero-point energy unless they say so. PET-MAD ran with D3 dispersion. The slab is Al48Ru36, with its lowest 48 atoms held, in a cell of 1.07 nm² by 30 Å, with a dipole correction. Its k-mesh is 2×2 shifted for structures and 3×3 for energies, which are extrapolated from a Gaussian smearing of 0.2 eV. Each energy had a search for lower electronic states. rev-vdW-DF2's also tested for a magnet, and the other methods have spin only where it found one. In a bond or a structure the slab's atoms are marked (s) and the layer's (l), and z is from the slab's highest atom under the layer alone. Atoms count as bonded within 1.22 times the sum of their covalent radii plus 0.1 Å, and hollows of different stacking aren't told apart. Wavenumbers are with the slab held still, so by the reduced mass the stretch of a bond to one of its atoms is too low, by up to about half where that atom is much the lighter. The layer is held still too, so the stretch of a heavy atom's bond to one of its light atoms can be several times too low. The layer serves as the surface. Its atoms stay near their places in the lowest arrangement found in which all touch the slab, and none of the slab's moves by over about 1.8 Å. Each energy is taken against that layer alone. Whatever the equation names is added to the whole layer. Whether such a layer would form, or last at a process's temperature, isn't tested here.", "the_layer_alone_in_rev-vdW-DF2": {"copies_by_their_bonds": {"Al to 4 Al and 1 Ru": 8, "Al to 4 Al": 4, "no bond to the slab": 4}, "contacts_of_bonding_length_between_copies": {"Al–Al": 40}}, "known_errors": ["Against 9 binding energies of H, O and small molecules on Ru, Rh and Ir, derived from measurements, the mean absolute error was 0.33 eV (29% of the mean size) in rev-vdW-DF2, 0.49 (43%) in r²SCAN+rVV10, 0.33 (29%) in optB88-vdW and 0.29 (25%) in RPBE. In rev-vdW-DF2, all of them were too strong. RPBE's error is mostly that of NH₃ and two alkanes, which it binds too weakly or not at all. In rev-vdW-DF2, 7 differences between them of over 0.2 eV (0.61 on average) were 25% off, and 100% had the right sign. So rev-vdW-DF2 missed our pass mark (0.2 eV and 25%, with differences under 50% off and 85% right in sign). Trends between faces are barely tested. No measured case had a halogen, a precursor or a large ligand, or was on Mo or a compound.", "In all 26 whole reactions that were checked against tabulated enthalpies (of metal halides, carbonyls and RuO₄), all four methods put the way from the gaseous precursor to the film too far uphill, by a mean 1.6 to 1.9 eV a molecule (47% to 57% of the mean size). Their spread doesn't show this error, and how it's shared among the steps is unknown.", "That check is of clean faces. Among spectators only two values were checked, water's binding among O on Ru and CO's barrier to burning among O on Rh (with 0.44 of a layer, against the measured 0.5), and the mean absolute error was 0.18 eV (20% of the mean size) in rev-vdW-DF2, 0.33 (37%) in r²SCAN+rVV10, 0.18 (21%) in optB88-vdW and 0.27 (30%) in RPBE. These are too few for a pass.", "A lower arrangement may exist. A fragment that is no step's reactant has seldom had such a start.", "Of 161 random states and tops on covered faces, a search twice as long from another seed found one lower by over 0.1 eV for 29 (18%), by 1.12 eV at most, and only a higher one for 25. It found one for 1 of the 2 that had none.", "In 14 random cases with no spin in the narrower cells, VASP's r²SCAN+rVV10 gave the saddles' heights over their two ends within 0.008 eV of this program's on average (1.0% of their mean size), and 0.04 eV at worst."], "search": "The learned potential PET-MAD relaxed 112 starts, and then 96 changes to the lowest. The starts brought the free molecule down onto the layer, and as that could bond its centre to the surface, 72 more were docked. Another learned potential relaxed the lowest again, with more starts. DFT relaxed 5 of the proposed structures.", "reaction": "AlH3(N(CH3)3)(g) → AlH3(N(CH3)3)*", "its_energy_eV": {"covered": {"rev-vdW-DF2": -1.06, "r²SCAN+rVV10": -1.25, "optB88-vdW": -1.1, "RPBE": -0.32, "range": "0.93 eV, 100% of their mean size (0.19 eV without RPBE)", "signs": "agree"}, "clean": {"rev-vdW-DF2": -2.11, "r²SCAN+rVV10": -2.33, "optB88-vdW": -2.07, "RPBE": -1.28}}, "rise_from_the_clean_face_eV": {"rev-vdW-DF2": 1.05, "r²SCAN+rVV10": 1.08, "optB88-vdW": 0.98, "RPBE": 0.96, "range": "0.12 eV, 12% of their mean size (0.10 eV without RPBE)", "signs": "agree"}, "in_rev-vdW-DF2": {"bonded": "Al to 1 Al; H to 1 Al", "bonded_on_the_clean_face": "Al to 4 Al and 1 Ru; H to 1 Al (×3)", "bonds_to_the_slab_Å": {"Al1–Al(l)": [2.66], "H17–Al(l)": [1.62]}, "own_bonds_Å": {"Al1–N6": 2.13, "C2–N6": 1.48, "N6–C7": 1.48, "N6–C11": 1.48, "Al1–H15": 1.61, "Al1–H16": 1.61}, "bader_charge_e": -0.2, "bader_charges_e": {"Al1": 2.03, "C2": 0.29, "N6": -1.1, "C7": 0.28, "C11": 0.29}, "work_function_eV": {"the_layer_alone": 4.3, "with_it": 3.61}, "wavenumbers_cm-1": "37 44 64 80 90 151 220 231 235 266 281 286 350 405 413 434 469 541 641 661 735 810 988 993 1033 1079 1081 1206 1229 1235 1382 1387 1422 1423 1429 1436 1448 1451 1461 1701 1750 1783 2914 2917 2922 2988 2990 3011 3021 3033 3045", "structure_Å": "Al1 0.00 0.00 5.34; C2 1.56 2.11 6.80; H3 2.44 2.44 7.38; H4 1.44 2.77 5.93; H5 0.66 2.16 7.42; N6 1.74 0.72 6.33; C7 2.94 0.63 5.46; H8 3.03 -0.40 5.07; H9 3.85 0.89 6.02; H10 2.83 1.32 4.61; C11 1.92 -0.18 7.50; H12 2.81 0.13 8.08; H13 2.05 -1.21 7.14; H14 1.03 -0.13 8.13; H15 -0.99 0.33 6.57; H16 0.64 -1.45 5.05; H17 -1.82 -0.89 4.64; Al(l) -0.16 1.56 3.19; Al(l) -2.03 -1.21 3.07"}, "doubts": ["Some of these results are doubtful; see the notes after them."], "notes_on_the_results": {"doubts": ["In rev-vdW-DF2 1 of 5 starts of AlH3(N(CH3)3)* didn't stay as they were. The lowest of those became AlH2(N(CH3)3)* + H*, 0.12 eV above the given state, which may be short-lived.", "The layer itself may not last. In rev-vdW-DF2 a structure of it in which a copy rose out of contact with the slab lay 0.46 eV lower, and was set aside."]}, "run_times": ["a search for a fragment's layers with the learned potential PET-MAD (108 atoms): 731 s on 16 vCPUs (AMD EPYC).", "anneals by molecular dynamics, and relaxations with a learned potential, and not DFT (100 atoms): 118 s on one shared H100.", "relaxations with a learned potential, and not DFT, 2 runs (100 to 117 atoms): 1 to 27 s each on one shared H100.", "rev-vdW-DF2 relaxation of a slab in our DFT code, 10 runs (100 to 117 atoms): 37 to 663 s each on 16 vCPUs (AMD EPYC, Intel Xeon).", "rev-vdW-DF2 single point on a slab in our DFT code, with a search for lower electronic states, 5 runs (100 to 117 atoms): 21 to 1,519 s each on 16 vCPUs (AMD EPYC, Intel Xeon).", "a search for a fragment's poses with the learned potential PET-MAD (117 atoms): 1,476 s on 16 vCPUs (AMD EPYC).", "r²SCAN+rVV10 single point on a slab in our DFT code, with a search for lower electronic states, 2 runs (100 to 117 atoms): 263 to 343 s each on 16 vCPUs (AMD EPYC, Intel Xeon).", "optB88-vdW single point on a slab in our DFT code, with a search for lower electronic states, 2 runs (100 to 117 atoms): 52 to 56 s each on 16 vCPUs (AMD EPYC).", "RPBE single point on a slab in our DFT code, with a search for lower electronic states, 2 runs (100 to 117 atoms): 59 to 88 s each on 16 vCPUs (Intel Xeon).", "rev-vdW-DF2 force constants of an adsorbate by finite differences in our DFT code, 3 runs (117 atoms): 536 to 1,519 s each on 16 vCPUs (AMD EPYC, Intel Xeon)."]}